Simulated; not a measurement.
{"formula": "C11H17CoNO7S2", "space_group": "C2/c", "property": "orbital make-up of the electronic states", "method": {"name": "r²SCAN+rVV10, with Löwdin's projections of the states", "program": "our DFT code", "known_error": "In our tests on 61 crystals, our DFT code and VASP agreed within 0.05 eV on a centre and 1 point on a share nine times in ten, but another choice of orbitals often changes a share by 10 to 60% of itself, and typically moves a centre by 0.1 eV, or by 0.3 for an early metal's d and 0.7 for a metal's p."}, "notes": ["Our DFT code projects the states on free atoms' orbitals, made orthogonal by Löwdin's method, and our own script averages over energy, so counts and shares are approximate.", "A shell's centre is the mean energy of the middle 80% of its filled states, over all its element's atoms, and its marks are the means around their 10% and 90% points. Its count includes its share of the bonds, so a formally empty shell has one too.", "Energies are from the valence-band top, and states are counted down to −12 eV. A shell may have gaps between its marks, so its centre is a mean and needn't be a level. Weight in a distant band can pull a mark far out, and the centre too.", "The shares of the highest filled and the lowest empty state are means over any states that are degenerate with them. Those within 0.3 eV can differ, since a flatter band nearby can outweigh that state.", "The rest of the states lies in shells that aren't named, such as most elements' outer s, or in no orbital, as between the atoms. Most metals' empty p shells aren't projected on, so their neighbours' counts and shares take in part of that weight.", "The remaining notes are on the crystal's structure and ground state.", "Without a U, the gap in r²SCAN+rVV10 of a compound with moments on an open d shell can be several times too narrow.", "r²SCAN+rVV10 can choose the wrong magnetic order, or give one to a crystal that really has none."], "caution": "Some of these results are doubtful; see the notes after them.", "values": {"filled_shells": {"N 2p": {"electrons_per_atom": 3.3, "centre_eV": -5.81, "lower_mark_eV": -9.4, "upper_mark_eV": -2.9}, "H 1s": {"electrons_per_atom": 0.6, "centre_eV": -6.82, "lower_mark_eV": -10.4, "upper_mark_eV": -4.8}, "Co 3d": {"electrons_per_atom": 7.2, "centre_eV": -1.86, "lower_mark_eV": -5.3, "upper_mark_eV": 0.0}, "C 2p": {"electrons_per_atom": 2.7, "centre_eV": -6.26, "lower_mark_eV": -9.1, "upper_mark_eV": -3.0}, "O 2p": {"electrons_per_atom": 4.8, "centre_eV": -4.66, "lower_mark_eV": -8.6, "upper_mark_eV": -2.1}, "S 3p": {"electrons_per_atom": 2.7, "centre_eV": -5.82, "lower_mark_eV": -7.9, "upper_mark_eV": -1.9}}, "shares_within_0.3_eV_of_the_valence_band_top_percent": {"Co 3d": 88, "O 2p": 6, "C 2p": 4, "the rest": 1}, "shares_within_0.3_eV_of_the_conduction_band_bottom_percent": {"Co 3d": 37, "C 2p": 34, "N 2p": 14, "O 2p": 10, "the rest": 3}, "shares_of_the_highest_filled_state_percent": {"Co 3d": 89, "O 2p": 7, "C 2p": 2, "the rest": 1}, "shares_of_the_lowest_empty_state_percent": {"Co 3d": 69, "C 2p": 14, "O 2p": 8, "N 2p": 6, "the rest": 2}, "other_spins_edge_below_the_valence_band_top_eV": 0.54, "other_spins_edge_above_the_conduction_band_bottom_eV": 0.21, "top_and_bottom_have_opposite_spins": false}, "structure": {"cell": {"a": 9.657, "b": 11.327, "c": 14.412, "beta": 104}, "sites": [["N", "4e", 0, 0.1485, 0.25], ["H", "4e", 0, 0.8114, 0.25], ["H", "8f", 0.0208, 0.3478, 0.6026], ["H", "8f", 0.0503, 0.2542, 0.9958], ["H", "8f", 0.0789, 0.452, 0.7871], ["H", "8f", 0.1353, 0.2392, 0.568], ["H", "8f", 0.1813, 0.0769, 0.6868], ["H", "8f", 0.179, 0.1102, 0.4283], ["H", "8f", 0.2011, 0.0199, 1.0034], ["H", "8f", 0.2197, 0.4851, 0.0961], ["Co", "4e", 0, 0.3247, 0.25], ["C", "4e", 0, 0.9071, 0.25], ["C", "8f", 0.0457, 0.2993, 0.5434], ["C", "8f", 0.0974, 0.0912, 0.2157], ["C", "8f", 0.1007, 0.0314, 0.7141], ["C", "8f", 0.1974, 0.1747, 0.1825], ["C", "8f", 0.2509, 0.4626, 0.5409], ["O", "4e", 0, 0.4983, 0.25], ["O", "8f", 0.1463, 0.3308, 0.3893], ["O", "8f", 0.168, 0.2833, 0.188], ["O", "8f", 0.2013, 0.3656, 0.8478], ["S", "8f", 0.0932, 0.4036, 0.463]], "relaxed_in": "r²SCAN+rVV10", "starting_structure": "a measured one from the Crystallography Open Database"}, "ground_state": {"method": "r²SCAN+rVV10", "program": "our DFT code", "energy_above_hull_meV_per_atom": 210, "magnetic_order": "ferromagnetic", "kind_of_order_is_decided_in_this_method": false}, "notes_on_the_results": {"notes": ["What a shell has below the lowest energy that is counted, as in the 2s bands of N, O and F, is left out, so its count can be short. That limit may run through a band here, so the marks and centres of H 1s may depend on it.", "The remaining notes are on the crystal's structure and ground state.", "The magnetic order is undecided, since the lowest states are too close to rank with confidence. The spins lie 7.4 Å or more apart and hardly couple, so they would be paramagnetic at all but the lowest temperatures."]}, "run_times": {"this_property": ["Our DFT code, r²SCAN+rVV10 single point with density of states (78 atoms, 48 k-points, 256-point k-mesh for the density of states, spin-polarised): 8.8 min on 16 vCPUs (Intel Xeon)."]}}